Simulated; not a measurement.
{"formula": "NbFeSi", "space_group": "Cmcm", "property": "orbital make-up of the electronic states", "method": {"name": "r²SCAN, with Löwdin's projections of the states", "program": "our DFT code", "known_error": "In our tests on 61 crystals, our DFT code and VASP agreed within 0.05 eV on a centre and 1 point on a share nine times in ten, but another choice of orbitals often changes a share by 10 to 60% of itself, and typically moves a centre by 0.1 eV, or by 0.3 for an early metal's d and 0.7 for a metal's p."}, "notes": ["Our DFT code projects the states on free atoms' orbitals, made orthogonal by Löwdin's method, and our own script averages over energy, so counts and shares are approximate.", "A shell's centre is the mean energy of the middle 80% of its filled states, over all its element's atoms, and its marks are the means around their 10% and 90% points. Its count includes its share of the bonds, so a formally empty shell has one too.", "Energies are from the Fermi level, and states are counted down to −12 eV, or −17 for Nb 4d and Si 3p. A shell may have gaps between its marks, so its centre is a mean and needn't be a level. Weight in a distant band can pull a mark far out, and the centre too.", "Densities of states are of both spins, and are converged to about 5%, except beside narrow peaks and in dips. Those at the Fermi level are averaged over about 0.1 eV, so beside a steep edge they take in its tail.", "The rest of the states lies in shells that aren't named, such as most elements' outer s, or in no orbital, as between the atoms. Most metals' empty p shells aren't projected on, so their neighbours' counts and shares take in part of that weight.", "The remaining notes are on the crystal's structure and ground state.", "r²SCAN puts the magnetic metals Cr, Fe and Co too low in energy beside many of their compounds, so one that has been made can seem unstable, most of all where that element is among its competing phases.", "r²SCAN can give a metal moments that are too large, or that the real one lacks, and can choose the wrong order."], "caution": "The crystal's structure or ground state is in some doubt; see the notes after the results.", "values": {"filled_shells": {"Nb 4d": {"electrons_per_atom": 4.4, "centre_eV": -2.67, "lower_mark_eV": -6.2, "upper_mark_eV": -0.7}, "Fe 3d": {"electrons_per_atom": 6.8, "centre_eV": -2.89, "lower_mark_eV": -4.9, "upper_mark_eV": -0.9}, "Si 3p": {"electrons_per_atom": 3.0, "centre_eV": -4.07, "lower_mark_eV": -6.6, "upper_mark_eV": -1.6}}, "states_at_the_fermi_level_per_eV_per_atom": 0.47, "mean_states_per_eV_per_atom_in_ranges_from_the_fermi_level": {"−1.5 to 0 eV": 0.6, "−0.3 to 0 eV": 0.41, "0 to 0.3 eV": 0.68, "0 to 1.5 eV": 0.78}, "shares_at_the_fermi_level_percent": {"Nb 4d": 47, "Fe 3d": 42, "Si 3p": 6, "the rest": 5}, "states_at_the_fermi_level_per_eV_per_atom_of_its_element": {"Nb 4d": 0.66, "Fe 3d": 0.6, "Si 3p": 0.085}}, "structure": {"cell": {"a": 3.631, "b": 9.199, "c": 5.003}, "sites": [["Nb", "4c", 0, 0.2971, 0.25], ["Fe", "4a", 0, 0, 0], ["Si", "4c", 0, 0.5949, 0.25]], "relaxed_in": "r²SCAN", "starting_structure": "a calculated one from the Materials Project"}, "ground_state": {"method": "r²SCAN", "program": "our DFT code", "energy_above_hull_meV_per_atom": 56, "magnetic_order": "antiferromagnetic"}, "notes_on_the_results": {"notes": ["Within 1.5 eV of the Fermi level the density of states, per eV and atom and averaged over about 0.1 eV, is highest (1.08) at the lower end of that range. Within 1.5 eV of the Fermi level it is lowest (0.37) at −0.65 eV.", "The remaining notes are on the crystal's structure and ground state.", "The crystal lies 56 meV per atom above another structure of this formula, one from the Materials Project in space group Pnma."]}, "run_times": {"this_property": ["Our DFT code, r²SCAN single point with density of states (12 atoms, 336 k-points, 1,820-point k-mesh for the density of states, spin-polarised): 1.7 min on 16 vCPUs (Intel Xeon)."]}}